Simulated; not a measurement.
{"film": "amorphous In–Ga–Zn oxide (In:Ga:Zn = 1:3:2)", "defect": "one added H", "method": "Plane-wave PAW DFT in VASP 6.6.1, with the potentials In_d, Ga_d_GW, Zn, O and H, at 450 eV, in a periodic amorphous cell of about 72 metal atoms, made self-consistent at the one k-point (¼, ¼, ¼). Each run begins with a rough one in PBEsol, which in a charged cell gives a BRMIX warning, as it starts from neutral atoms. Every run is a single point at a structure that r²SCAN relaxed in our DFT code, in a cell that a learned potential had quenched. A defect's structure is a minimum from a search about one site. It needn't be the lowest there, nor its charge the stable one. The cell has one defect for about 100 O, and a uniform background cancels any charge. Its O are matched to the perfect film's by the least movement, which also names any vacant site, and a distance from the defect is from the nearest of that site and its H. r²SCAN and LAK are meta-GGAs, and HSE06 is a screened hybrid. A quadrupole coupling, as NMR sees it, is C_Q = eQV_zz/h, where V_zz is the largest principal value in size of the electric field gradient at the nucleus, with the atoms at rest and no spin. η is that tensor's asymmetry, from 0 to 1, and near 1 the sign of C_Q means little. Q is 2.85783 for ²H, −25.58 for ¹⁷O, 772 for ¹¹⁵In, 107 for ⁷¹Ga and 122 for ⁶⁷Zn, in mb (Pyykkö, Mol. Phys. 116, 1328, 2018), the last good to 8%. The cores are frozen, so their polarisation is left out. The atoms described are any H, any hydroxyl's O, the nearest metal to any H on metal and, where electrons are trapped, the nearby metal or pair of metals whose spheres gain most s electrons in r²SCAN. Beside an H, those must also match the metals that hold the electrons in our DFT code. If that leaves no O or no metal, the most changed one is added, which is that within 4 Å whose 1s level the defect moves most, up or down. In, Ga and Zn count as bonded to O within 2.65, 2.35 and 2.5 Å, and to H within 2.45, 2.2 and 2.25, and H to O within 1.3.", "film's_making": "The film is modelled by 8 cubic, periodic and stoichiometric cells of 168 atoms, with no surface and no hydrogen of their own. A learned potential cooled each from a melt, at 10 K/ps from 1,900 to 700 K, at no pressure. r²SCAN relaxed the cells to zero pressure, though a cube keeps a shear stress of about 1 GPa, and aged them: it put a vacancy (neutral, and +2) or a proton at each O, or a hydride beside each metal atom, relaxed, undid that and relaxed again, and kept any form that was over 0.04 eV lower with no O–O or metal–metal bond. A wider search can still find lower ones. A sputtered or ALD film isn't made so, and its structure may differ.", "known_errors": "Against PySCF's r²SCAN with all electrons in 11 small molecules, the gradients at In, Ga and Zn were on average 10 to 12% too small with the usual potentials, and 2 to 4% with semicore ones, which free the next s and p shells. With either they were about 4% too small at O, and 3% too large at H. In four cells of amorphous InGaZnO₄, semicore potentials raised In's by 10%, Ga's by 9% and Zn's by 4%. No value here is corrected for that. In five defects' cells with the usual potentials, a cutoff of 600 eV or four k-points moved an element's in r²SCAN by under 1% on average. No larger cell was tried, and no second code has repeated a film.", "lab_check": "Against seven measured couplings of Zn, Ga and O in crystalline oxides and hydroxides, r²SCAN's median miss was 20%, which misses our bar of 15%, LAK's 20% and HSE06's 18%. r²SCAN's were 20 to 26% too small at three Ga, 43% at the one Zn, and up to 17% too large at three O. With semicore potentials, which we tried afterwards, its median miss was 18%. We found none at In or H, or in a film.", "series": "Quadrupole couplings: added H atoms in amorphous In–Ga–Zn oxide (In:Ga:Zn = 1:3:2)", "cell": {"name": "cell 7, site 155", "atoms_with_no_defect": "In12 Ga36 Zn24 O96", "side_Å": 12.93, "film's_density_g/cm³": 5.48}, "charge": "−1", "hydrogen_is": "a hydroxyl", "atoms_within_4_Å_of_the_defect_or_described_below,_by_their_numbers_in_this_cell,_xyz_in_Å": "H 168: 0.00 0.00 0.00; O 91: -0.57 0.03 -0.78; O 79: 0.71 -1.31 1.67; Ga 20: -0.49 -1.87 -1.40; O 141: 0.43 1.84 1.47; O 164: 1.38 -1.53 -1.30; O 155: 2.48 0.37 0.80; Ga 12: 2.11 -1.61 0.41; Ga 34: 1.13 0.31 2.45; In 11: -1.74 1.78 1.11; In 7: 1.00 0.25 -2.55; Zn 50: -1.14 -1.81 1.77; Ga 31: 1.95 2.00 0.02; O 154: -2.36 -0.21 1.79; O 110: -1.77 -2.44 -0.09; O 147: 1.33 2.14 -1.71; Ga 32: -2.62 1.69 -1.27; Zn 65: -3.22 -0.99 0.23; O 142: -0.59 -1.19 -3.14; O 72: -3.26 -0.06 -1.50; O 138: -1.40 2.13 -2.60", "about_this_form": ["Its H is bonded as at charge +1, and metals nearby trap the two further electrons. Except in Ga-rich films with no In, such forms nearly always lie over their site's form at +1 in HSE06, even with the Fermi level at the conduction edge."], "nuclei": [{"nucleus": "²H of atom 168", "is": "a hydroxyl's H", "neighbours_(and_how_many_O_each_metal_has)": "nearest O at 0.966 and 2.24 Å; its O has Ga at 2.00 Å (5 O), In at 2.38 Å (6 O)", "C_Q_MHz": {"r²SCAN": 0.298, "LAK": 0.299, "HSE06": 0.3}, "η": {"r²SCAN": 0.03, "LAK": 0.03, "HSE06": 0.03}}, {"nucleus": "¹⁷O of atom 91", "is": "a hydroxyl's O", "neighbours_(and_how_many_O_each_metal_has)": "Ga at 2.00 Å (5 O), In at 2.38 Å (6 O); H at 0.966 Å", "from_the_defect_Å": 0.97, "in_the_perfect_film": "Ga at 1.80 Å (4 O), In at 2.02 Å (4 O), Zn at 2.02 Å (4 O)", "moved_from_there_Å": 3.09, "in_the_perfect_film_in_r²SCAN": {"C_Q_MHz": 5.37, "η": 0.11}, "C_Q_MHz": {"r²SCAN": -6.89, "LAK": -7.25, "HSE06": -6.86}, "η": {"r²SCAN": 0.27, "LAK": 0.25, "HSE06": 0.26}}, {"nucleus": "¹¹⁵In of atom 11", "is": "a metal with a share of the trapped electrons", "neighbours": "O at 2.07, 2.19 and 2.20 Å; nearest metal Ga at 2.54 Å", "from_the_defect_Å": 2.72, "in_the_perfect_film": "O at 2.02, 2.04, 2.05 and 2.08 Å; nearest metal Zn at 2.87 Å", "moved_from_there_Å": 0.6, "s_electrons_gained_in_r²SCAN": 0.14, "in_the_perfect_film_in_r²SCAN": {"C_Q_MHz": 106, "η": 0.62}, "C_Q_MHz": {"r²SCAN": -454, "LAK": -461, "HSE06": -481}, "η": {"r²SCAN": 0.06, "LAK": 0.05, "HSE06": 0.05}}, {"nucleus": "⁷¹Ga of atom 32", "is": "a metal with a share of the trapped electrons", "neighbours": "O at 1.86, 1.87 and 1.89 Å; nearest metal In at 2.54 Å", "from_the_defect_Å": 3.36, "in_the_perfect_film": "O at 1.80, 1.83, 1.84 and 1.85 Å; nearest metal Ga at 2.85 Å", "moved_from_there_Å": 0.22, "s_electrons_gained_in_r²SCAN": 0.06, "in_the_perfect_film_in_r²SCAN": {"C_Q_MHz": -9.0, "η": 0.66}, "C_Q_MHz": {"r²SCAN": -13.7, "LAK": -15.1, "HSE06": -14.3}, "η": {"r²SCAN": 0.68, "LAK": 0.62, "HSE06": 0.68}}], "other_atoms_within_4_Å": {"columns": "the atom (and its neighbours), its distance from the defect in Å, C_Q in MHz in the perfect film in r²SCAN, the same here in r²SCAN, LAK and HSE06, and η here in r²SCAN", "rows": ["O 79 (Ga2Zn) 2.24 3.91 4.30 4.06 4.46 0.31", "Ga 20 (5 O, was 4 O) 2.38 -16.7 -11.9 -12.2 -12.5 0.81", "O 141 (InGa2Zn) 2.39 1.69 -1.88 -1.79 -1.96 0.65", "O 164 (InGa2) 2.43 5.26 4.41 4.24 4.52 0.26", "O 155 (Ga3Zn) 2.63 -2.42 -2.70 -2.59 -2.81 0.56", "Ga 12 (5 O) 2.69 -18.2 -14.1 -14.3 -14.5 0.49", "Ga 34 (5 O) 2.71 5.5 11.0 11.0 11.4 0.45", "In 7 (6 O, was 5 O) 2.75 257 232 229 244 0.25", "Zn 50 (4 O) 2.77 18.5 16.9 17.2 17.1 0.13", "Ga 31 (5 O) 2.79 16.3 15.2 15.5 15.9 0.70", "O 154 (InZn3, was InZn2) 2.97 -3.47 -2.52 -2.41 -2.61 0.55", "O 110 (InGaZn2) 3.02 3.34 3.06 2.89 3.21 0.57", "O 147 (InGa2) 3.05 5.00 4.60 4.33 4.79 0.20", "Zn 65 (4 O) 3.38 22.6 17.1 17.3 -17.8 0.99", "O 142 (InGa2) 3.41 4.80 4.55 4.30 4.76 0.84", "O 72 (Ga2Zn) 3.59 5.12 5.28 4.97 5.43 0.67", "O 138 (Ga2Zn) 3.64 4.09 4.49 4.30 4.56 0.60"]}, "run_times": ["r²SCAN ground state, with core levels and field gradients, in VASP, 2 runs (168 to 169 atoms): 630 to 778 s each on 16 vCPUs (Intel Xeon).", "LAK ground state, with core levels and field gradients, in VASP (169 atoms): 957 s on 16 vCPUs (Intel Xeon).", "HSE06 ground state, with core levels and field gradients, in VASP (169 atoms): 2,899 s on 16 vCPUs (Intel Xeon)."]}